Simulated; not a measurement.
{"formula": "Ba2GeSi3O10", "space_group": "P2_1", "property": "phonon spectrum", "method": {"name": "harmonic phonons by finite displacements in r²SCAN", "program": "The DFT code for the forces and phonopy 4.13 for the dynamical matrices, with our own scripts for the force constants, their interpolation and the sums", "known_error": "In our tests of r²SCAN on insulators without moments, the highest optical frequency at Γ, without any longitudinal shift, was typically 1.3% from the measured one (91 crystals) and the entropy at 298 K 1.2% (62), with nine in ten within about 6 and 4%, but one soft polar mode was 30% too low. Those tests had phonopy's usual interpolation, and not this one, which hasn't been tested against measurement. It's least sure for the softest sound waves, which it can make too stiff or too soft, and so for the displacements, above all in layers, chains or molecules."}, "notes": ["The force constants are from frozen waves at 8 distinct wavevectors, on a superlattice that is at least 9 Å across.", "The LO–TO splitting is from Born charges and ε∞ found by perturbation theory with r²SCAN.", "The optical frequencies at Γ are without the shift of the longitudinal modes.", "On a superlattice under 10 Å across the displacements may be off by 5% or more, since it has few of the long waves on which they rest.", "The sums over the modes are given whether or not the crystal survives to each temperature, and leave out anharmonicity and thermal expansion.", "An instability between the calculated wavevectors could be missed, as could a weak one to a uniform strain.", "The Debye temperature is that of a Debye spectrum with the same mean frequency, and can lie far from the usual one, which rests on the sound waves.", "Wavevectors q are in the reciprocal axes of the conventional cell.", "The remaining notes are on the crystal's structure and ground state.", "The gap in r²SCAN is typically 20 to 30% too narrow, by our tests."], "values": {"has_imaginary_modes": false, "highest_frequency_cm-1": 1144, "optical_frequencies_at_gamma_cm-1": [45, 53, 58, 63, 64, 69, 69, 88, 88, 89, 98, 105, 108, 110, 112, 120, 121, 123, 131, 137, 137, 162, 169, 171, 172, 187, 191, 191, 209, 221, 222, 233, 241, 250, 251, 283, 287, 291, 297, 305, 309, 317, 320, 321, 330, 351, 358, 388, 389, 406, 410, 420, 420, 437, 437, 459, 459, 460, 462, 499, 508, 521, 523, 555, 556, 629, 635, 671, 673, 716, 725, 777, 779, 837, 845, 915, 915, 934, 937, 974, 979, 981, 981, 1014, 1019, 1030, 1039, 1049, 1052, 1070, 1075, 1087, 1142], "highest_longitudinal_frequency_at_gamma_cm-1": 1144, "frequencies_at_zone_boundary_cm-1": {"q = (0, 1/2, 0)": [31, 31, 35, 35, 54, 54, 61, 61, 70, 70, 88, 88, 90, 90, 99, 99, 109, 109, 122, 122, 131, 131, 145, 145, 170, 170, 176, 176, 194, 194, 198, 198, 224, 224, 238, 238, 250, 250, 285, 285, 298, 298, 306, 306, 319, 319, 323, 323, 360, 360, 389, 389, 409, 409, 420, 420, 437, 437, 459, 459, 462, 462, 508, 508, 523, 523, 556, 556, 636, 636, 673, 673, 722, 722, 780, 780, 845, 845, 915, 915, 936, 936, 978, 978, 981, 981, 1016, 1016, 1036, 1036, 1053, 1053, 1078, 1078, 1143, 1143], "q = (0, 0, 1/2)": [38, 41, 47, 52, 57, 65, 66, 67, 72, 81, 85, 85, 89, 91, 93, 99, 110, 113, 120, 124, 126, 130, 139, 141, 149, 152, 164, 166, 187, 188, 196, 202, 223, 226, 238, 245, 253, 259, 281, 281, 290, 290, 293, 296, 332, 335, 350, 352, 358, 366, 384, 390, 397, 399, 424, 426, 444, 444, 460, 460, 476, 477, 499, 499, 530, 534, 547, 551, 634, 638, 678, 681, 709, 715, 778, 778, 841, 844, 914, 915, 956, 957, 980, 980, 989, 990, 1003, 1020, 1034, 1053, 1061, 1064, 1070, 1086, 1109, 1113], "q = (0, 1/2, 1/2)": [44, 44, 50, 50, 63, 63, 70, 70, 74, 74, 80, 80, 91, 91, 95, 95, 114, 114, 117, 117, 133, 133, 136, 136, 153, 153, 166, 166, 190, 190, 194, 194, 228, 228, 241, 241, 257, 257, 281, 281, 290, 290, 295, 295, 333, 333, 352, 352, 362, 362, 387, 387, 397, 397, 424, 424, 444, 444, 460, 460, 476, 476, 500, 500, 532, 532, 548, 548, 636, 636, 679, 679, 713, 713, 778, 778, 842, 842, 915, 915, 957, 957, 980, 980, 989, 989, 1007, 1007, 1043, 1043, 1063, 1063, 1082, 1082, 1112, 1112], "q = (1/2, 0, 1/2)": [46, 54, 60, 67, 69, 73, 77, 83, 92, 92, 94, 94, 96, 99, 100, 110, 118, 122, 129, 133, 143, 147, 150, 153, 162, 169, 174, 179, 208, 216, 226, 226, 236, 236, 250, 256, 267, 274, 276, 284, 287, 291, 297, 301, 307, 309, 326, 333, 349, 356, 365, 367, 378, 383, 392, 406, 425, 429, 436, 436, 485, 485, 492, 494, 574, 575, 577, 579, 650, 650, 660, 660, 716, 720, 743, 748, 835, 836, 930, 930, 936, 936, 1007, 1011, 1013, 1015, 1035, 1036, 1040, 1040, 1043, 1050, 1057, 1057, 1075, 1076], "q = (1/2, 1/2, 1/2)": [53, 53, 60, 60, 75, 75, 82, 82, 90, 90, 92, 92, 102, 102, 103, 103, 123, 123, 127, 127, 144, 144, 150, 150, 169, 169, 173, 173, 213, 213, 226, 226, 236, 236, 253, 253, 272, 272, 283, 283, 290, 290, 293, 293, 309, 309, 329, 329, 355, 355, 365, 365, 382, 382, 398, 398, 427, 427, 436, 436, 485, 485, 493, 493, 575, 575, 578, 578, 650, 650, 660, 660, 718, 718, 746, 746, 835, 835, 930, 930, 936, 936, 1009, 1009, 1014, 1014, 1036, 1036, 1040, 1040, 1047, 1047, 1057, 1057, 1076, 1076], "q = (1/2, 0, 0)": [60, 60, 68, 72, 81, 82, 89, 91, 91, 93, 95, 98, 110, 110, 116, 118, 123, 123, 126, 128, 134, 139, 142, 142, 148, 153, 160, 166, 216, 218, 232, 235, 243, 244, 250, 255, 267, 267, 276, 279, 283, 295, 297, 303, 317, 321, 324, 325, 344, 345, 348, 349, 374, 382, 399, 408, 432, 433, 448, 448, 481, 481, 482, 485, 576, 577, 580, 582, 647, 648, 650, 650, 724, 726, 751, 755, 834, 836, 930, 931, 935, 935, 1006, 1009, 1012, 1013, 1030, 1033, 1039, 1042, 1051, 1055, 1057, 1059, 1071, 1072], "q = (1/2, 1/2, 0)": [64, 64, 71, 71, 80, 80, 87, 87, 93, 93, 96, 96, 110, 110, 121, 121, 122, 122, 128, 128, 135, 135, 141, 141, 151, 151, 161, 161, 217, 217, 233, 233, 248, 248, 250, 250, 267, 267, 277, 277, 287, 287, 301, 301, 318, 318, 327, 327, 342, 342, 350, 350, 378, 378, 404, 404, 433, 433, 448, 448, 480, 480, 484, 484, 577, 577, 581, 581, 648, 648, 650, 650, 725, 725, 753, 753, 835, 835, 930, 930, 935, 935, 1007, 1007, 1012, 1012, 1032, 1032, 1039, 1039, 1053, 1053, 1058, 1058, 1071, 1071]}, "dispersion_cm-1": {"(ζ, 0, 0)": {"ζ = 0": [0, 0, 0, 45, 53, 57, 63, 64, 69, 69, 88, 89, 98, 105, 106, 109, 112, "…", 1055, 1070, 1087, 1087, 1142], "ζ = 1/4*": [45, 49, 57, 63, 70, 75, 78, 82, 90, 94, 97, 100, 100, 107, 110, "…", 1053, 1064, 1079, 1080, 1100], "ζ = 1/2": [60, 60, 68, 72, 81, 82, 89, 91, 91, 93, 95, 97, 110, 110, 116, "…", 1055, 1057, 1059, 1071, 1072]}, "(0, ζ, 0)": {"ζ = 0": [0, 0, 0, 45, 53, 58, 63, 64, 69, 69, 88, 88, 89, 98, 105, 108, 110, "…", 1053, 1075, 1080, 1142, 1144], "ζ = 1/4*": [17, 18, 29, 46, 49, 51, 60, 63, 68, 79, 85, 89, 91, 96, 97, "…", 1053, 1076, 1079, 1142, 1143], "ζ = 1/2": [31, 31, 35, 35, 54, 54, 61, 61, 70, 70, 88, 88, 90, 90, 99, 99, 109, 109, 122, 122, 131, 131, 145, 145, 170, 170, 176, 176, 194, 194, "…", 1016, 1016, 1036, 1036, 1053, 1053, 1078, 1078, 1143, 1143]}, "(0, 0, ζ)": {"ζ = 0": [0, 0, 0, 45, 53, 57, 63, 64, 69, 69, 88, 89, 93, 98, 105, 109, 111, "…", 1061, 1070, 1087, 1098, 1143], "ζ = 1/4*": [27, 32, 41, 51, 56, 61, 62, 72, 75, 80, 82, 89, 89, 91, 96, "…", 1061, 1069, 1089, 1098, 1131], "ζ = 1/2": [38, 41, 47, 52, 57, 65, 66, 67, 72, 81, 85, 85, 89, 91, 93, "…", 1064, 1070, 1086, 1109, 1113]}}, "density_of_states": {"bin_width_cm-1": 100, "percent_of_modes": [14, 17, 13, 12, 10, 5, 4, 4, 2, 6, 12, 1]}, "mean_frequency_cm-1": 447, "mean_frequency_by_element_cm-1": {"Ba": 93, "Ge": 303, "Si": 594, "O": 488}, "debye_temperature_of_the_mean_frequency_K": 857, "widest_gap_cm-1": 63, "branch_groups": [{"branches": 64, "range_cm-1": [0, 509], "kinetic_energy_percent": {"O": 61, "Ba": 19, "Si": 13}}, {"branches": 4, "range_cm-1": [521, 583], "kinetic_energy_percent": {"O": 68, "Si": 24}}, {"branches": 4, "range_cm-1": [629, 681], "kinetic_energy_percent": {"O": 53, "Si": 40}}, {"branches": 2, "range_cm-1": [708, 726], "kinetic_energy_percent": {"Si": 62, "O": 36}}, {"branches": 2, "range_cm-1": [743, 782], "kinetic_energy_percent": {"Si": 68, "O": 31}}, {"branches": 2, "range_cm-1": [834, 851], "kinetic_energy_percent": {"O": 81, "Ge": 18}}, {"branches": 18, "range_cm-1": [914, 1144], "kinetic_energy_percent": {"O": 73, "Si": 26}}], "zero_point_energy_meV_per_atom": 83.1, "vibrational_free_energy_meV_per_atom": {"50 K": 83, "100 K": 81, "200 K": 70, "298 K": 53, "600 K": -32, "1000 K": -196}, "vibrational_entropy_J_per_K_mol_atoms": {"50 K": 2.0, "100 K": 6.1, "200 K": 13.6, "298 K": 19.7, "600 K": 33.5, "1000 K": 45.2}, "isochoric_heat_capacity_J_per_K_mol_atoms": {"50 K": 3.9, "100 K": 8.1, "200 K": 13.7, "298 K": 17.1, "600 K": 21.9, "1000 K": 23.7}, "isochoric_specific_heat_at_298_K_J_per_g_K": 0.461, "mean_on_site_force_constant_N_per_m": {"Ba": 86, "Ge": 630, "Si": 760, "O": 324}, "rms_displacement_along_one_axis_at_298_K_Å": {"Ba": 0.096, "Ge": 0.08, "Si": 0.08, "O": 0.111}, "rms_displacement_along_one_axis_at_0_K_Å": {"Ba": 0.039, "Ge": 0.037, "Si": 0.043, "O": 0.062}, "rms_displacement_by_axis_at_298_K_Å": {"Ba": {"a": 0.107, "b": 0.087, "c": 0.094}, "Ge": {"a": 0.086, "b": 0.079, "c": 0.076}, "Si": {"a": 0.084, "b": 0.081, "c": 0.076}, "O": {"a": 0.118, "b": 0.105, "c": 0.109}}}, "structure": {"cell": {"a": 4.652, "b": 13.674, "c": 7.772, "beta": 90.14}, "sites": [["Ba", "2a", 0.0354, 0, 0.0022], ["Ba", "2a", 0.4606, 0.9133, 0.4984], ["Ge", "2a", 0.3893, 0.6405, 0.2963], ["Si", "2a", 0.1136, 0.277, 0.8048], ["Si", "2a", 0.1163, 0.2742, 0.204], ["Si", "2a", 0.3828, 0.641, 0.7064], ["O", "2a", 0.0064, 0.8693, 0.7071], ["O", "2a", 0.0238, 0.8714, 0.2782], ["O", "2a", 0.0751, 0.6759, 0.1862], ["O", "2a", 0.0935, 0.6781, 0.8073], ["O", "2a", 0.2105, 0.2987, 0.0046], ["O", "2a", 0.2808, 0.6159, 0.5088], ["O", "2a", 0.407, 0.237, 0.3045], ["O", "2a", 0.4041, 0.248, 0.6961], ["O", "2a", 0.4826, 0.0355, 0.7904], ["O", "2a", 0.493, 0.0454, 0.2066]], "relaxed_in": "r²SCAN", "starting_structure": "a calculated one from the Materials Project"}, "ground_state": {"method": "r²SCAN", "program": "dft", "energy_above_hull_meV_per_atom": 17, "magnetic_order": "none"}, "notes_on_the_results": {"notes": ["For the interpolation, each force constant, apart from the dipoles' part, which is summed by Ewald's method, is shared among its pair's periodic images, with weights that fall as the seventh power of their distance, and the shares are then adjusted to meet Born and Huang's conditions of rotational invariance and zero stress. That leaves the modes at the superlattice's own wavevectors as they were calculated.", "The zone's boundary is listed only where a wave doubles the cell. The softest mode there has 50% of its kinetic energy on Ba, 24% on O, 13% on Si and 13% on Ge, and moves the atoms mostly along a.", "The dispersion's lines are in the reciprocal axes of the conventional cell, and run from Γ up to the wave that doubles the primitive cell. A point with * is interpolated, which is least sure for the lowest branches, and can make a real mode imaginary, or an imaginary one real. At ζ = 0 the longitudinal modes have their shift for that direction. On a superlattice under 10 Å across, a low mode with * can be off by half or more, as one was in our test of HfVGe. Only the lowest and the highest modes are listed, and … stands for the rest."]}, "run_times": {"this_property": ["r²SCAN single point (32 atoms, 32 k-points): 72 s on 4 vCPUs (Intel Xeon).", "r²SCAN single point, 432 runs: from 10 s (32 atoms, 32 k-points) to 73 s (64 atoms, 16 k-points) on 16 vCPUs, summing to 4.0 h.", "r²SCAN DFPT permittivity and Born charges with their ground state (32 atoms, 20 k-points, further k-points of its own for the field's response): 49 s on 4 vCPUs (AMD EPYC 9R45).", "phonopy, phonon spectrum and thermal properties from given force constants (32 atoms): 10 s on 4 vCPUs (AMD EPYC).", "phonopy, phonon spectrum and thermal properties from given force constants (32 atoms): 87 s on 1 vCPU (Intel Xeon).", "phonopy, phonon density of states from given force constants (32 atoms): 20 s on 1 vCPU (Intel Xeon).", "phonopy, phonon dispersion from given force constants (32 atoms): 2 s on 1 vCPU (Intel Xeon).", "Together these used 64 vCPU-hours."]}}